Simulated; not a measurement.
{"formula": "SrPtGe3", "space_group": "I4mm", "property": "Seebeck coefficient against doping and temperature", "of": {"carriers": "holes"}, "method": {"name": "Boltzmann equation at a constant relaxation time, on HSE06's bands with spin–orbit coupling, as our own script fitted them to its levels and r²SCAN's", "program": "The DFT code and BoltzTraP2 26.3.1", "known_error": "In our tests on five undoped semimetals at 300 K, it had the wrong sign in two, and missed the measured coefficients by 8 to 79 μV/K, while it gave another, Fe₂VAl, a false gap of about 1 eV. In later tests with the DFT code on ScAs and WSi₂, whose bands overlap by over 1 eV, it had the right signs, and missed their small coefficients by up to 7 μV/K. Our only test on a doped crystal whose bands overlap by over 0.1 eV in r²SCAN was Cu₃SbSe₄, which is really a semiconductor, and there it missed measured coefficients by up to 370 μV/K."}, "notes": ["Each mass is that of one parabolic band with as many holes and the same conductivity or Seebeck coefficient. Those are of the holes alone, and count the undoped crystal's own among them.", "The values without an axis are for grains of all orientations side by side.", "While one sign of carrier conducts, the coefficient depends on how the relaxation time changes with energy, and not on its length. The second set of values has scattering in proportion to the density of states, which in doped crystals missed measurements by more, nearly always falling short, and sometimes had the wrong sign. Among undoped semimetals it had the measured sign in CoSi, NbP, NbAs, TaAs and ScAs, but on r²SCAN's bands not in Fe₂VAl.", "Doping only moves the Fermi level in the static crystal's bands, which is crude at 10²¹ per cm³. Phonon drag and polarons are left out, and whether the crystal can be so doped or so heated isn't calculated."], "caution": "Some of these results are doubtful; see the notes after them.", "structure": {"cell": {"a": 4.504, "c": 10.152}, "sites": [["Sr", "2a", 0, 0, 0], ["Pt", "2a", 0, 0, 0.3534], ["Ge", "2a", 0, 0, 0.5973], ["Ge", "4b", 0, 0.5, 0.244]], "relaxed_in": "r²SCAN", "starting_structure": "a calculated one from the Materials Project"}, "values": {"net_doping_per_cm3": [1e+18, 1e+19, 1e+20, 1e+21], "seebeck_coefficient_microvolt_per_K": {"300 K": [-2, -2, -2, -2], "600 K": [-6, -6, -6, -5], "900 K": [-9, -9, -9, -9]}, "seebeck_coefficient_with_scattering_by_density_of_states_microvolt_per_K": {"300 K": [-2, -2, -3, -2], "600 K": [-3, -3, -3, -5], "900 K": [-5, -5, -6, -7]}, "seebeck_coefficient_by_axis_microvolt_per_K": {"a": {"300 K": [-4, -4, -4, -3], "600 K": [-9, -9, -9, -8], "900 K": [-15, -15, -15, -14]}, "c": {"300 K": [2, 2, 2, 1], "600 K": [4, 4, 4, 3], "900 K": [7, 7, 7, 5]}}, "conductivity_over_relaxation_time_1e18_per_ohm_m_s": {"300 K": [470, 470, 470, 460], "600 K": [470, 470, 470, 460], "900 K": [470, 470, 470, 460]}, "conductivity_over_relaxation_time_by_axis_1e18_per_ohm_m_s": {"a": {"300 K": [510, 510, 510, 500], "600 K": [520, 520, 520, 500], "900 K": [520, 520, 520, 500]}, "c": {"300 K": [370, 370, 370, 380], "600 K": [370, 370, 370, 380], "900 K": [370, 370, 370, 370]}}, "undoped_seebeck_coefficient_microvolt_per_K": {"300 K": -2, "600 K": -6, "900 K": -9}, "undoped_seebeck_coefficient_with_scattering_by_density_of_states_microvolt_per_K": {"300 K": -2, "600 K": -3, "900 K": -5}, "undoped_seebeck_coefficient_by_axis_microvolt_per_K": {"a": {"300 K": -4, "600 K": -9, "900 K": -15}, "c": {"300 K": 2, "600 K": 4, "900 K": 7}}, "undoped_conductivity_over_relaxation_time_1e18_per_ohm_m_s": {"300 K": 470, "600 K": 470, "900 K": 470}, "undoped_conductivity_over_relaxation_time_by_axis_1e18_per_ohm_m_s": {"a": {"300 K": 510, "600 K": 520, "900 K": 520}, "c": {"300 K": 370, "600 K": 370, "900 K": 370}}, "undoped_carriers_of_each_sign_per_cm3": {"300 K": 3.2e+21, "600 K": 3.3e+21, "900 K": 3.3e+21}, "fermi_level_below_the_valence_band_top_eV": {"300 K": [1.99, 1.99, 2.0, 2.07], "600 K": [1.99, 1.99, 2.0, 2.07], "900 K": [1.99, 1.99, 2.0, 2.07]}, "conductivity_mass_in_electron_masses": {"300 K": [0.44, 0.44, 0.44, 0.45], "600 K": [0.45, 0.45, 0.45, 0.46], "900 K": [0.46, 0.46, 0.46, 0.47]}, "seebeck_mass_in_electron_masses": {"300 K": [0.85, 0.85, 0.86, 0.8], "600 K": [0.76, 0.76, 0.76, 0.71], "900 K": [0.71, 0.71, 0.71, 0.67]}, "overlap_of_these_bands_eV": 2.79}, "ground_state": {"method": "r²SCAN", "program": "dft", "energy_above_hull_meV_per_atom": 0, "magnetic_order": "none"}, "notes_on_the_results": {"notes": ["The bands are r²SCAN's, corrected by a fit to HSE06's own levels at 44 k-points. Near the edges the fit misses a point that is left out of it by about 7 meV, on average.", "The bands have an overlap of 2.79 eV, against an overlap of 2.56 eV in r²SCAN with spin–orbit coupling. A narrow gap or an overlap can change much with the method, and these results with it.", "Within 0.3 eV of their top, the valence bands have maxima at the zone-boundary point k = (0, 0, 1) (one valley). Here k is in the reciprocal axes of the conventional cell. Valleys with a barrier of under 15 meV between them count as one.", "BoltzTraP2 interpolated the bands from 801 k-points that symmetry leaves distinct, and misses further points in and around the overlap by about 11 meV.", "If the real crystal has a gap, even HSE06 may leave it too narrow or closed, since the structure was relaxed without one, which can move the bonds that set it.", "The undoped crystal's own electrons and holes change the coefficient by 10 μV/K or more up to 10²¹ per cm³ at 300 K, up to 10²¹ at 600 K and up to 10²¹ at 900 K, and the second set's often at heavier doping and lower temperature too. Those values, of which some even have their sign reversed, hang on the overlap, and on giving electrons and holes the same relaxation time.", "The undoped values hang on the overlap, and the coefficient above all on the assumption that electrons and holes have the same relaxation time.", "No doping that was calculated gives the coefficient the carriers' own sign, so they have no power factor."]}, "run_times": {"this_property": ["r²SCAN+SOC single point with band energies, 10 runs (5 atoms, 512 k-points): from 13 s (bands at 12 k-points) to 26 s (bands at 132 k-points) on 16 vCPUs (AMD EPYC), summing to 3.5 min.", "Gaussian-process model of a hybrid's correction to the bands, 3 runs: 2 s each on 4 vCPUs (Intel Xeon), summing to 6 s.", "HSE06+SOC single point with band energies, 2 runs (5 atoms, 75 k-points, light settings): 4.6 min (bands at 14 k-points) and 5.4 min (bands at 18 k-points) on 16 vCPUs (AMD EPYC).", "BoltzTraP2, band interpolation and Boltzmann transport (5 atoms, 16 bands, 801 irreducible k-points): 46 s on 4 vCPUs (Intel Xeon).", "BoltzTraP2, band interpolation and search for valleys (5 atoms, 16 bands, 801 irreducible k-points): 32 s on 4 vCPUs (Intel Xeon).", "Together these used 3.7 vCPU-hours."]}}